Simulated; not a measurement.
{"formula": "MgPdPt4Sb", "space_group": "P4/mmm", "property": "phonon-limited electrical resistivity", "method": {"name": "Harmonic phonons and their coupling to the electrons by linear response in PBEsol, with spin–orbit coupling, and then the Boltzmann equation, whose result our own script scales to the converged plasma energy", "program": "dft", "known_error": "In our tests on 16 heavy metals it gave 0.6 to 1.3 times the measured resistivities, and typically 0.85 times."}, "notes": ["The mesh of phonons stands for a supercell 12 Å wide. The electrons' smearing of 0.4 eV, with which the phonons were calculated, can hide a weak charge-density wave. For the sums over the Fermi surface, the phonons and their coupling were interpolated onto a much denser mesh.", "The resistivity that is given without an axis is the inverse of the conductivity's mean over directions, the mean free path is a mean too, and the plasma energy a root mean square.", "The mean free path isn't scaled to the converged plasma energy, and its convergence with the mesh for the Fermi surface wasn't checked. With an eighth of the points on the mesh for the Fermi surface, the resistivity comes out within 1%, and the wire's differs by under 1%. The full mesh's density of states is within 3% of the converged one. The phonons' own mesh wasn't refined. At q = (0.5, 0, 0), q = (0.5, 0, 0.5), q = (0.5, 0.5, 0) and q = (0.5, 0.5, 0.5) in the reciprocal axes of the cell that is given, where a distortion would double the primitive cell, the phonons are merely interpolated, so an instability there could be missed.", "In our tests on 19 superconductors, which were without spin–orbit coupling, λ in PBEsol missed the value inferred from experiment by a factor of 1.4 on average.", "It's in PBEsol since we don't run r²SCAN's linear response with spin–orbit coupling."], "caution": "Some of these results are doubtful; see the notes after them.", "values": {"resistivity_300K_microohm_cm": 14, "resistivity_by_axis_300K_microohm_cm": {"a": 14, "c": 14}, "resistivity_rise_300K_percent_per_K": 0.35, "resistivity_77K_microohm_cm": 2.8, "resistivity_of_8nm_wire_along_best_of_three_axes_300K_microohm_cm": 28, "current_weighted_mean_free_path_300K_nm": 13, "drude_lifetime_300K_fs": 19, "electronic_thermal_conductivity_by_wiedemann_franz_300K_W_per_m_K": 51, "plasma_energy_eV": 4.2, "plasma_energy_by_axis_eV": {"a": 4.2, "c": 4.2}, "root_mean_square_fermi_speed_1e6_m_per_s": 0.54, "states_of_both_spins_at_fermi_level_per_eV_per_atom": 0.38, "electron_phonon_coupling_lambda": 0.21, "transport_electron_phonon_coupling": 0.22, "phonon_energy_below_which_half_of_the_transport_coupling_lies_meV": 11, "phonon_energy_below_which_half_of_the_resistivity_at_77K_lies_meV": 10}, "structure": {"cell": {"a": 3.959, "c": 7.55}, "sites": [["Mg", "1a", 0, 0, 0], ["Pd", "1c", 0.5, 0.5, 0], ["Pt", "4i", 0, 0.5, 0.261], ["Sb", "1d", 0.5, 0.5, 0.5]], "relaxed_in": "r²SCAN", "starting_structure": "a calculated one from the Open Quantum Materials Database"}, "ground_state": {"method": "r²SCAN", "program": "dft", "energy_above_hull_meV_per_atom": 18, "magnetic_order": "none"}, "notes_on_the_results": {"notes": ["The values aren't for the structure given, but for the one to which it relaxes again in PBEsol without spin–orbit coupling, where its volume is 1.5% smaller.", "In μΩ cm, the resistivity is 1207 times the transport coupling, λ_tr, over the square of the plasma energy in eV, times 0.98 for how fully 300 K excites the phonons, and times 0.98 for the rest: the current favours the states that scatter least, and the bands change within kT of the Fermi level. The rise with temperature and the value at 77 K are by Ziman's formula, which at 77 K lay 10 to 80% above the full Boltzmann equation in our tests.", "The wire is a square one along c, the best of three directions at right angles, whose walls scatter every electron diffusely. Wires in other directions may differ: in our two tests on cubic metals, they gave up to 7% more in NiAl, and about twice as much in ReO₃."]}, "run_times": {"this_property": ["PBEsol single point, 2 runs (7 atoms): 3 s (72 k-points) and 7 s (810 k-points) on 4 vCPUs (AMD EPYC).", "PBEsol relaxation (7 atoms, 300 k-points, 6 steps): 9 s on 4 vCPUs (AMD EPYC).", "PBEsol+SOC DFPT electron–phonon coupling with its ground state, Boltzmann resistivity and Eliashberg equations (7 atoms, 486 k-points, 18-point q-mesh, 9,216-point fine k- and q-mesh): 23 min on 60 vCPUs (Intel Xeon).", "Together these used 23 vCPU-hours."]}}